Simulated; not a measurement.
{"formula": "C6H18N4O7S2", "space_group": "P-1", "property": "refractive index and optical absorption", "method": {"name": "r²SCAN+rVV10 by independent particles, moved to HSE06's gap, without excitons, local fields, phonons or spin–orbit coupling", "program": "dft", "known_error": "In our tests on three crystals of molecules or rare-gas atoms the refractive index was 6 to 9% too high, partly because their relaxed cells are denser than the measured ones."}, "notes": ["The nitrate ion also absorbs light near 4.1 eV, by an excitation within the ion, which a band gap leaves out (in water at 303 nm: Holliman et al., 2017, Sci. Rep. 7, 11105).", "The onsets rest on HSE06's gap, which is too narrow in such crystals, and leave out excitons, which lower a real edge and so take back much of that error, or reverse it. In our two tests, that gap lay 0.3 and 0.4 eV above the measured edge of absorption.", "Coordinates of k are in the reciprocal axes of the conventional cell.", "The remaining notes are on the crystal's structure and ground state.", "In a crystal of molecules, the gap in r²SCAN+rVV10 was typically 35 to 45% narrower than by G₀W₀ in our tests."], "caution": "Some of these results are doubtful; see the notes after them.", "values": {"refractive_index_at_long_wavelengths": 1.62, "electronic_permittivity": 2.63, "refractive_index_at_589_nm": 1.64, "refractive_index_at_589_nm_by_polarisation": {"at 7° from b": 1.6, "at 36° from a": 1.65, "at 49° from c": 1.66}, "birefringence_at_long_wavelengths": 0.063, "birefringence_at_589_nm": 0.067, "abbe_number": 60, "onset_of_direct_absorption_at_1_per_μm_eV": 5.63, "onset_above_band_gap_eV": 0.19, "onset_of_direct_absorption_at_10_per_μm_eV": 6.99, "direct_absorption_at_589_nm_per_μm": 0, "efficiency_of_an_ideal_solar_cell_0.5_μm_thick_by_direct_absorption_percent": 0.0}, "structure": {"cell": {"a": 5.631, "b": 10.41, "c": 11.615, "alpha": 105.52, "beta": 101.76, "gamma": 97.95}, "sites": [["C", "2i", 0.0922, 0.3012, 0.0196], ["C", "2i", 0.1903, 0.2875, 0.3675], ["C", "2i", 0.2369, 0.6751, 0.1452], ["C", "2i", 0.3256, 0.838, 0.0343], ["C", "2i", 0.3174, 0.1794, 0.527], ["C", "2i", 0.3775, 0.6571, 0.5109], ["H", "2i", 0.0326, 0.3772, 0.086], ["H", "2i", 0.0342, 0.2039, 0.3164], ["H", "2i", 0.0945, 0.6252, 0.1786], ["H", "2i", 0.1366, 0.3591, 0.4401], ["H", "2i", 0.1441, 0.1055, 0.486], ["H", "2i", 0.1624, 0.2277, 0.0616], ["H", "2i", 0.2292, 0.3503, 0.9827], ["H", "2i", 0.2342, 0.698, 0.4632], ["H", "2i", 0.2548, 0.9142, 0.997], ["H", "2i", 0.2591, 0.3392, 0.3075], ["H", "2i", 0.2953, 0.6013, 0.0766], ["H", "2i", 0.293, 0.2663, 0.5969], ["H", "2i", 0.3191, 0.6192, 0.5817], ["H", "2i", 0.3616, 0.7576, 0.9621], ["H", "2i", 0.3971, 0.7324, 0.2199], ["H", "2i", 0.4274, 0.5778, 0.4433], ["H", "2i", 0.4627, 0.1332, 0.5661], ["H", "2i", 0.4935, 0.8826, 0.1081], ["O", "2i", 0.0562, 0.0128, 0.8735], ["O", "2i", 0.1125, 0.4872, 0.6849], ["O", "2i", 0.1319, 0.1794, 0.7609], ["O", "2i", 0.2879, 0.9157, 0.618], ["O", "2i", 0.3029, 0.5237, 0.8771], ["O", "2i", 0.4652, 0.1482, 0.2116], ["O", "2i", 0.5118, 0.5045, 0.738], ["N", "2i", 0.134, 0.7716, 0.0833], ["N", "2i", 0.2806, 0.9674, 0.3011], ["N", "2i", 0.3086, 0.5053, 0.7666], ["N", "2i", 0.3943, 0.2332, 0.4305], ["S", "2i", 0.0348, 0.9017, 0.196], ["S", "2i", 0.478, 0.0972, 0.315]], "relaxed_in": "r²SCAN+rVV10", "starting_structure": "a measured one from the Crystallography Open Database"}, "ground_state": {"method": "r²SCAN+rVV10", "program": "dft", "energy_above_hull_meV_per_atom": 354, "magnetic_order": "none"}, "notes_on_the_results": {"notes": ["Every transition is moved up by 1.49 eV, which makes the least direct gap 5.48 eV, as in HSE06. The band gap in HSE06 is 5.44 eV, and without phonons nothing is absorbed between the two.", "The transition across r²SCAN+rVV10's least direct gap, at a point near k = (0.2, 0.07, −0.47), is forbidden or nearly so: its Kane energy 2|p|²/m is under 0.01 eV. The first transition at that point whose mean Kane energy is 1 eV or more lies 1.59 eV higher.", "Some polarisation reaches 1 per μm at 5.56 eV, but from 5.75 to 6.94 eV none does, and only at 7.05 eV do they all. The first polarisation lies at 54° from c and the last at 11° from b, 58° apart. In between, the strongest absorption falls back to 0.00 per μm, at 5.95 eV.", "Up to 12 eV, the mean ε₂, smoothed by 0.1 eV, has peaks of 4.1 at 7.1 eV, 1.7 at 8.8 eV, 2.2 at 9.8 eV and 2.1 at 11.1 eV.", "A weaker band lies below the main absorption, and the onset at 1 per μm may be either's."]}, "run_times": {"this_property": ["HSE06 single point with band energies (74 atoms, 12 k-points, bands at 6 k-points): 49 s on 32 vCPUs (Intel Xeon).", "r²SCAN+rVV10 single point with independent-particle optics (74 atoms, 36 k-points, 18-point k-mesh for the optics, 279 bands, k·p interpolation between the k-points): 43 s on 16 vCPUs (AMD EPYC).", "r²SCAN+rVV10 single point with independent-particle optics (74 atoms, 36 k-points, 1 k-point for the optics, 106 empty bands): 61 s on 16 vCPUs (Intel Xeon).", "Together these used 54 vCPU-minutes."]}}